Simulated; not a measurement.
{"formula": "Y2Ag2In", "space_group": "P4/mbm", "property": "electric field gradients and quadrupole couplings", "method": {"name": "r²SCAN", "program": "dft", "known_error": "In our tests on 74 crystals, 83 quadrupole couplings of various elements lay typically 10% from the measured ones, and within 25% four times in five, though small ones can be far off."}, "notes": ["The gradients are for atoms at rest. Vzz is the tensor's principal value of largest size. A coupling is the size of eQVzz/h, for the isotope's tabulated quadrupole moment Q (Stone, IAEA, INDC(NDS)-0833, 2021).", "Spin–orbit coupling is left out, which can move the gradients at and beside In. In our tests it moved some heavy elements' by next to nothing, and Bi's in Bi₂Se₃ by over half."], "caution": "Some of these results are doubtful; see the notes after them.", "structure": {"cell": {"a": 7.813, "c": 3.904}, "sites": [["Y", "4g", 0.1722, 0.6722, 0], ["Ag", "4h", 0.3734, 0.8734, 0.5], ["In", "2b", 0, 0, 0.5]], "relaxed_in": "r²SCAN", "starting_structure": "a calculated one from the Alexandria database"}, "values": {"sites": {"Y": {"Vzz_1e21_V_per_m2": -3.93, "asymmetry": 0.9}, "Ag": {"Vzz_1e21_V_per_m2": 6.19, "asymmetry": 0.63}, "In": {"Vzz_1e21_V_per_m2": 8.61, "asymmetry": 0.0, "Vzz_axis": "along c", "isotope": "115In", "quadrupole_coupling_size_MHz": 161, "highest_NQR_line_MHz": 26.8}}}, "ground_state": {"method": "r²SCAN", "program": "dft", "energy_above_hull_meV_per_atom": 8, "magnetic_order": "none"}, "notes_on_the_results": {"notes": ["By Löwdin's projections, In's p orbital along the axis of Vzz holds 0.77 electrons, and the two across it 0.96 each on average. These counts move charge from anions to cations, so they compare only between sites with like neighbours, and to about 0.03 electron. In our tests an imbalance of under 0.2 electron followed the gradient poorly.", "At Y and Ag, a coarser mesh of k-points may change the gradient by up to a quarter, or by 0.04 × 10²¹ V/m² where it is small.", "Where the asymmetry is near 1, Vzz's sign and axis say little."]}, "run_times": {"this_property": ["r²SCAN single point with electric field gradients, 2 runs (10 atoms): 11 s (784 k-points) and 17 s (1,664 k-points) on 16 vCPUs (AMD EPYC).", "r²SCAN single point (10 atoms, 400 k-points): 29 s on 4 vCPUs (AMD EPYC).", "Together these used 9.4 vCPU-minutes."]}}